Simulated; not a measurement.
{"formula": "Ca2AgAu3Zn4", "space_group": "P-4m2", "property": "plasma frequency and Fermi velocity", "method": {"name": "r²SCAN", "program": "The DFT code and BoltzTraP2 26.3.1", "known_error": "In our tests on 28 metals, its plasma frequencies missed the measured ones by 13% in the median and were mostly too high, most of all in the magnets Fe and FeSn, at 1.7 and 2.6 times the measured."}, "notes": ["BoltzTraP2 interpolated the bands from 654 irreducible k-points. The sums over the Fermi surface are at 300 K, without spin–orbit coupling. The plasma frequency is Drude's, unscreened. All electrons are taken to have one mean free path λ, which isn't calculated. Correlations that make electrons heavier are left out."], "structure": {"cell": {"a": 4.179, "c": 11.372}, "sites": [["Ca", "2g", 0, 0.5, 0.2539], ["Ag", "1a", 0, 0, 0], ["Au", "1b", 0.5, 0.5, 0], ["Au", "2g", 0, 0.5, 0.6404], ["Zn", "1c", 0.5, 0.5, 0.5], ["Zn", "1d", 0, 0, 0.5], ["Zn", "2g", 0, 0.5, 0.8626]], "relaxed_in": "r²SCAN", "starting_structure": "a calculated one from the Alexandria database"}, "values": {"plasma_frequency_eV": 5.26, "rms_fermi_velocity_1e5_m_per_s": 7.27, "resistivity_times_mean_free_path_1e-16_ohm_m2": 14.0, "lowest_plasma_frequency_eV": 4.2, "highest_plasma_frequency_eV": 5.72, "resistivity_times_mean_free_path_along_best_axis_1e-16_ohm_m2": 11.7, "resistivity_times_mean_free_path_along_worst_axis_1e-16_ohm_m2": 22.9}, "ground_state": {"method": "r²SCAN", "program": "dft", "energy_above_hull_meV_per_atom": 26, "magnetic_order": "none"}, "notes_on_the_results": {"notes": ["The plasma frequency is 5.72 eV in the ab plane and 4.20 along c, with a root mean square of 5.26. On their own k-mesh, these sums have 0.40 states per eV and atom at the Fermi level.", "The resistivity times λ is 11.7 × 10⁻¹⁶ Ω m² in the ab plane and 22.9 along c, with a harmonic mean of 14.0."]}, "run_times": {"this_property": ["r²SCAN single point with band energies (10 atoms, 256 k-points, bands at 50 k-points): 31 s on 4 vCPUs (AMD EPYC).", "r²SCAN single point with band energies, 6 runs (10 atoms, 256 k-points): from 15 s (bands at 105 k-points) to 83 s (bands at 320 k-points) on 16 vCPUs, summing to 3.9 min.", "BoltzTraP2, band interpolation and Boltzmann transport, 4 runs (10 atoms, 10 bands): from 10 s (50 irreducible k-points) to 14 s (270 irreducible k-points) on 4 vCPUs (AMD EPYC), summing to 47 s.", "Together these used 67 vCPU-minutes."]}}